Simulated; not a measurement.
{"formula": "MgAlCrS4", "space_group": "Imma", "property": "Bader charges", "method": {"name": "r²SCAN, with Bader's analysis of the density", "program": "our DFT code", "known_error": "In our tests on over 100 crystals, our DFT code's and VASP's mean charges of an element differed by 0.01 e in the median, and by about 0.3 e at most, in perchlorates, where our DFT code's match a calculation with all the electrons."}, "notes": ["Sites are numbered by element in the order of the structure's list, and are given only where an element's atoms differ by 0.05 e or more.", "A Bader charge is not an oxidation state: in a salt it's usually smaller, and in an alloy it also counts how the atoms share the space.", "Our own script averages the atoms' charges, and gives any maximum of the density on a bond between two like atoms of a non-metal or metalloid to those atoms.", "The remaining notes are on the crystal's structure and ground state.", "r²SCAN can choose the wrong magnetic order, or give one to a crystal that really has none."], "caution": "The crystal's structure or ground state is in some doubt; see the notes after the results.", "values": {"mean_charges_e": {"Mg": 1.67, "Al": 2.37, "Cr": 1.44, "S": -1.37}, "charges_of_unlike_sites_e": {"S1": -1.45, "S2": -1.29}, "mean_basin_volumes_Å3": {"Mg": 6.3, "Al": 4.7, "Cr": 9.9, "S": 27.7}}, "structure": {"cell": {"a": 7.168, "b": 7.218, "c": 10.189}, "sites": [["Mg", "4e", 0, 0.25, 0.6266], ["Al", "4c", 0.25, 0.25, 0.25], ["Cr", "4a", 0, 0, 0], ["S", "8h", 0, 0.0246, 0.2379], ["S", "8i", 0.2263, 0.25, 0.013]], "relaxed_in": "r²SCAN", "starting_structure": "a calculated one from the Materials Project"}, "ground_state": {"method": "r²SCAN", "program": "our DFT code", "energy_above_hull_meV_per_atom": 5, "magnetic_order": "antiferromagnetic"}, "notes_on_the_results": {"notes": ["The remaining notes are on the crystal's structure and ground state.", "Without a U, the gap in r²SCAN of a compound with moments on an open d shell can be several times too narrow."]}, "run_times": {"this_property": ["Our DFT code, r²SCAN single point with Bader charges (28 atoms, 72 k-points, spin-polarised): 53 s on 16 vCPUs (AMD EPYC)."]}}